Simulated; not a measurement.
{"formula": "CeSe2S", "space_group": "P2_1/m", "property": "Bader charges", "method": {"name": "r²SCAN+rVV10, with Bader's analysis of the density", "program": "our DFT code", "known_error": "In our tests on over 100 crystals, our DFT code's and VASP's mean charges of an element differed by 0.01 e in the median, and by about 0.3 e at most, in perchlorates, where our DFT code's match a calculation with all the electrons."}, "notes": ["A Bader charge is not an oxidation state: in a salt it's usually smaller, and in an alloy it also counts how the atoms share the space.", "Our own script averages the atoms' charges, and gives any maximum of the density on a bond between two like atoms of a non-metal or metalloid to those atoms.", "The remaining notes are on the crystal's structure and ground state.", "r²SCAN leaves the 4f electron of trivalent Ce at the Fermi level, which can make an insulator a metal. A partly filled 4f shell has several states in r²SCAN, and a calculation can end in one that is up to 0.1 eV per atom above the lowest."], "caution": "The crystal's structure or ground state is in some doubt; see the notes after the results.", "values": {"mean_charges_e": {"Ce": 1.87, "Se": -0.4, "S": -1.07}, "mean_basin_volumes_Å3": {"Ce": 18.4, "Se": 30.1, "S": 26.0}}, "structure": {"cell": {"a": 5.504, "b": 4.096, "c": 9.356, "beta": 97.28}, "sites": [["Ce", "2e", 0.2187, 0.25, 0.3551], ["Se", "2e", 0.0466, 0.25, 0.8238], ["Se", "2e", 0.6293, 0.25, 0.8443], ["S", "2e", 0.735, 0.25, 0.4419]], "relaxed_in": "r²SCAN+rVV10", "starting_structure": "a guess, made by putting other elements into another crystal's structure, and relaxing or resizing it with learned potentials"}, "ground_state": {"method": "r²SCAN+rVV10", "program": "our DFT code", "energy_above_hull_meV_per_atom": 12, "magnetic_order": "none"}, "notes_on_the_results": {"notes": ["The remaining notes are on the crystal's structure and ground state.", "Another structure of this formula, one from Alexandria in space group Cmcm, lies 11 meV per atom below the crystal.", "At its size, the gap in r²SCAN+rVV10 is typically 20 to 40% too narrow, by our tests, and can be under half the real one.", "Its Ce comes out tetravalent, with no moment, which is doubtful in a compound without N, O, F or Cl: in our tests Ce was trivalent in all 30 such compounds that had a gap and a measured structure, though most of their formulas ask for that. So the real crystal, if it exists, may have moments on Ce, and then a narrower gap or none, whatever the method's usual error."]}, "run_times": {"this_property": ["Our DFT code, r²SCAN+rVV10 single point with Bader charges (8 atoms, 180 k-points): 83 s on 4 vCPUs (Intel Xeon)."]}}